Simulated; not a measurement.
{"formula": "YCu3Ga2", "space_group": "Cmmm", "property": "electric field gradients and quadrupole couplings", "method": {"name": "r²SCAN", "program": "dft", "known_error": "In our tests on 74 crystals, 83 quadrupole couplings of various elements lay typically 10% from the measured ones, and within 25% four times in five, though small ones can be far off."}, "notes": ["The gradients are for atoms at rest. Vzz is the tensor's principal value of largest size. A coupling is the size of eQVzz/h, for the isotope's tabulated quadrupole moment Q (Stone, IAEA, INDC(NDS)-0833, 2021). A site's number counts its element's sites in the structure's order."], "caution": "Some of these results are doubtful; see the notes after them.", "structure": {"cell": {"a": 5.181, "b": 8.74, "c": 4.096}, "sites": [["Y", "2a", 0, 0, 0], ["Cu", "2c", 0.5, 0, 0.5], ["Cu", "4i", 0, 0.3377, 0], ["Ga", "4f", 0.25, 0.25, 0.5]], "relaxed_in": "r²SCAN", "starting_structure": "a calculated one, made by putting other elements into a structure from the Materials Project or the Crystallography Open Database and relaxing it with the learned potential PET-OMat"}, "values": {"sites": {"Y": {"Vzz_1e21_V_per_m2": 4.6, "asymmetry": 0.39}, "Cu1": {"Vzz_1e21_V_per_m2": -3.95, "asymmetry": 0.08, "Vzz_axis": "along c", "isotope": "63Cu", "quadrupole_coupling_size_MHz": 21.0, "highest_NQR_line_MHz": 10.5}, "Cu2": {"Vzz_1e21_V_per_m2": 2.53, "asymmetry": 0.47, "Vzz_axis": "along a", "isotope": "63Cu", "quadrupole_coupling_size_MHz": 13.5, "highest_NQR_line_MHz": 6.97}, "Ga": {"Vzz_1e21_V_per_m2": 3.58, "asymmetry": 0.42, "isotope": "69Ga", "quadrupole_coupling_size_MHz": 14.8, "highest_NQR_line_MHz": 7.62}}}, "ground_state": {"method": "r²SCAN", "program": "dft", "energy_above_hull_meV_per_atom": 0, "magnetic_order": "none"}, "notes_on_the_results": {"notes": ["By Löwdin's projections, Cu1's d orbitals hold 9.71 electrons, and dxy + dx²−y² − (dxz + dyz)/2 − dz² is −0.04, with z along the axis of Vzz; Cu2's d orbitals hold 9.71 electrons, and dxy + dx²−y² − (dxz + dyz)/2 − dz² is +0.01, with z along the axis of Vzz. These counts move charge from anions to cations, so they compare only between sites with like neighbours, and to about 0.03 electron. A positive imbalance makes Vzz more positive, but uneven p orbitals, which aren't counted, often outweigh it.", "At Y and Ga, a coarser mesh of k-points may change the gradient by up to a quarter, or by 0.04 × 10²¹ V/m² where it is small.", "The remaining notes are on the crystal's structure and ground state.", "Learned potentials relaxed some other structures of this formula and put them higher, and DFT didn't calculate them, so one may still be lower."]}, "run_times": {"this_property": ["r²SCAN single point with electric field gradients (6 atoms, 4,352 k-points): 22 s on 16 vCPUs (AMD EPYC).", "r²SCAN single point with electric field gradients (6 atoms, 1,920 k-points): 37 s on 4 vCPUs (AMD EPYC).", "r²SCAN single point (6 atoms, 1,000 k-points): 33 s on 4 vCPUs (AMD EPYC).", "Together these used 11 vCPU-minutes."]}}